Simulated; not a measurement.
{"material": "WTe₂ on Mo₀.₂₅W₀.₇₅Te₂", "family": "stacked monolayers of transition-metal dichalcogenides", "design": {"first": "Mo0.25W0.75Te2", "second": "WTe2"}, "what": "The band offsets of one monolayer on another. The barrier for an electron is the second sheet's conduction edge less the first's, and for a hole the first's valence edge less the second's. Where a sheet's two faces are of different elements, the one named last faces the other sheet. A polar sheet's free structure may be given either way up. No sheet's stability was tested. Structures are Cartesian, in Å.", "method": "Each free sheet is relaxed in r²SCAN+rVV10 within its structure type, after a rough relaxation in PBEsol. Its band edges against the vacuum are HSE06's, with r²SCAN's shift by spin–orbit coupling. A slightly strained common cell, relaxed in r²SCAN+rVV10, adds the dipole that joining makes. It stands for a twisted or incommensurate stack, on which the spacing and binding depend. The sheets' mixing of states and screening of each other are left out, as are excitons, and an alloy is one ordered cell. All is in VASP, without spin polarisation.", "check_against_measurements": {"summary": "Five measured barriers for electrons, all between dichalcogenides of Mo, W or Pt, were missed by 0.07 eV on average, and the difference between two that share a sheet by 0.13 eV, against 0.29 for predicting no change. Three are differences of excitons' energies that neglect their binding, so are probably too small (Baranowski 2017, Catanzaro 2023, Zhao 2024), one is converted from a valence offset (Li 2021, with Goryca 2019's gaps), and the only one from tunnelling spectra was missed by 0.26 eV (Zhang 2025). No polar sheet, no sheet of Zr, Hf or Pd, and no gap or binding energy was checked.", "properties": {"barrier for electrons": {"bar": "missed, with only five measured junctions and four independent changes, where it asks for six of each (their error in a change was 0.13 eV, against 0.29 for predicting none)", "least_change_taken_as_resolved": "0.3 eV"}}, "failed": {"barrier for holes": "an error in a change of 1.12 eV, against a bar of 0.35 and 1.07 for predicting no change, mostly through three doubtful measurements among nine"}}, "warnings": ["This is the prismatic form of WTe₂. The monolayer that is grown has the distorted 1T′ structure instead, with a far smaller gap (Tang et al., arXiv:1703.03151)."], "caution": "Some of these results are doubtful; see the notes after them.", "first": {"name": "Mo0.25W0.75Te2", "formula": "MoW3Te8", "structure_type": "trigonal prisms, with the metals ordered in a 2×2 cell", "edges_against_the_facing_vacuum_eV": {"r2SCAN": {"valence": -4.885, "conduction": -3.723}, "HSE06": {"valence": -5.062, "conduction": -3.582}, "HSE06_with_spin_orbit_shift": {"valence": -4.825, "conduction": -3.601}}, "edges_in_this_cell's_zone": ["K", "K"], "gap_eV": 1.223, "least_direct_gap_eV": 1.223, "vacuum_rise_from_far_to_facing_side_eV": -0.0, "before_relaxing": {"symbols": ["Te", "Mo", "Te", "Te", "W", "Te", "Te", "W", "Te", "Te", "W", "Te"], "cell": [[7.1788, 0.0, 0.0], [-3.5894, 6.217023, 0.0], [0.0, 0.0, 17.58497]], "positions": [[0.0, 2.072341, 7.0], [0.0, 0.0, 8.792485], [0.0, 2.072341, 10.58497], [-1.7947, 5.180853, 7.0], [-1.7947, 3.108512, 8.792485], [-1.7947, 5.180853, 10.58497], [3.5894, 2.072341, 7.0], [3.5894, 0.0, 8.792485], [3.5894, 2.072341, 10.58497], [1.7947, 5.180853, 7.0], [1.7947, 3.108512, 8.792485], [1.7947, 5.180853, 10.58497]]}, "relaxed": {"symbols": ["Te", "Mo", "Te", "Te", "W", "Te", "Te", "W", "Te", "Te", "W", "Te"], "cell": [[7.085691, 0.0, 0.0], [-3.542846, 6.136389, 0.0], [0.0, 0.0, 17.596653]], "positions": [[-0.0, 2.044153, 7.0], [-0.0, 0.0, 8.798326], [-0.0, 2.044153, 10.596653], [-1.772557, 5.114312, 7.0], [-1.767593, 3.070406, 8.798326], [-1.772557, 5.114312, 10.596653], [3.542846, 2.045463, 7.002985], [-0.0, 6.131966, 8.798326], [3.542846, 2.045463, 10.593668], [1.772557, 5.114312, 7.0], [1.767593, 3.070406, 8.798326], [1.772557, 5.114312, 10.596653]]}}, "second": {"name": "WTe2", "formula": "WTe2", "structure_type": "trigonal prisms, like MoS₂", "edges_against_the_facing_vacuum_eV": {"r2SCAN": {"valence": -4.834, "conduction": -3.668}, "HSE06": {"valence": -4.999, "conduction": -3.532}, "HSE06_with_spin_orbit_shift": {"valence": -4.718, "conduction": -3.578}}, "edges_in_this_cell's_zone": ["K", "K"], "gap_eV": 1.139, "least_direct_gap_eV": 1.139, "vacuum_rise_from_far_to_facing_side_eV": -0.0, "before_relaxing": {"symbols": ["Te", "W", "Te"], "cell": [[3.6025, 0.0, 0.0], [-1.80125, 3.119857, 0.0], [0.0, 0.0, 17.598054]], "positions": [[-0.0, 2.079904, 7.0], [0.0, 0.0, 8.799027], [-0.0, 2.079904, 10.598054]]}, "relaxed": {"symbols": ["Te", "W", "Te"], "cell": [[3.541878, 0.0, 0.0], [-1.770939, 3.067357, 0.0], [0.0, 0.0, 17.598324]], "positions": [[-0.0, 2.044904, 7.0], [-0.0, 0.0, 8.799162], [-0.0, 2.044904, 10.598324]]}}, "alignment": "type I, with both carriers lowest in WTe₂", "barriers_from_first_into_second_eV": {"electron": -0.009, "hole": -0.075}, "stack": {"principal_strains": [[0.0205, 0.0205], [-0.0193, -0.0193]], "spacing_A": 3.913, "rigid_binding_meV_per_A2": 17.22, "rise_of_second_sheet_by_the_dipole_eV": -0.032, "before_relaxing": {"symbols": ["Te", "Mo", "Te", "Te", "W", "Te", "Te", "W", "Te", "Te", "W", "Te", "Te", "Mo", "Te", "Te", "W", "Te", "Te", "W", "Te", "Te", "W", "Te", "Te", "Mo", "Te", "Te", "W", "Te", "Te", "W", "Te", "Te", "W", "Te", "Te", "W", "Te", "Te", "W", "Te", "Te", "W", "Te", "Te", "W", "Te", "Te", "W", "Te", "Te", "W", "Te", "Te", "W", "Te", "Te", "W", "Te", "Te", "W", "Te", "Te", "W", "Te", "Te", "W", "Te", "Te", "W", "Te", "Te", "W", "Te"], "cell": [[12.524072, 0.0, 0.0], [-6.262035, 10.846165, 0.0], [0.0, 0.0, 24.776977]], "positions": [[2.086009, 7.230777, 7.0], [1e-06, 7.230777, 8.798326], [2.086009, 7.230777, 10.596653], [5.219032, 9.039628, 7.0], [3.133276, 9.034563, 8.798326], [5.219032, 9.039628, 10.596653], [2.087346, 3.615388, 7.002985], [6.257523, 7.230776, 8.798326], [2.087346, 3.615388, 10.593668], [5.219032, 5.421925, 7.0], [3.133275, 5.426991, 8.798326], [5.219032, 5.421925, 10.596653], [2.086009, -0.0, 7.0], [0.0, 0.0, 8.798326], [2.086009, -0.0, 10.596653], [5.219032, 1.808851, 7.0], [3.133275, 1.803786, 8.798326], [5.219032, 1.808851, 10.596653], [-4.17469, 7.230776, 7.002985], [6.257523, -1e-06, 8.798326], [-4.17469, 7.230776, 10.593668], [-1.043004, 9.037313, 7.0], [-3.12876, 9.042379, 8.798326], [-1.043004, 9.037313, 10.596653], [8.348045, 3.615388, 7.0], [6.262037, 3.615388, 8.798326], [8.348045, 3.615388, 10.596653], [-1.043004, 5.42424, 7.0], [-3.128761, 5.419174, 8.798326], [-1.043004, 5.42424, 10.596653], [8.349382, -1e-06, 7.002985], [-0.004513, 3.615388, 8.798326], [8.349382, -1e-06, 10.593668], [-1.043005, 1.806536, 7.0], [9.395311, 1.811602, 8.798326], [-1.043005, 1.806536, 10.596653], [7.053732, 5.732137, 17.776977], [7.535427, 7.678884, 15.977815], [7.053732, 5.732137, 14.178653], [8.017122, 2.394855, 17.776977], [8.498817, 4.341602, 15.977815], [8.017122, 2.394855, 14.178653], [2.718477, 9.903739, 17.776977], [9.462207, 1.00432, 15.977815], [2.718477, 9.903739, 14.178653], [3.681866, 6.566457, 17.776977], [4.163562, 8.513204, 15.977815], [3.681866, 6.566457, 14.178653], [4.645256, 3.229176, 17.776977], [5.126951, 5.175923, 15.977815], [4.645256, 3.229176, 14.178653], [-0.653389, 10.738059, 17.776977], [6.090341, 1.838641, 15.977815], [-0.653389, 10.738059, 14.178653], [0.310001, 7.400778, 17.776977], [0.791696, 9.347525, 15.977815], [0.310001, 7.400778, 14.178653], [1.273391, 4.063496, 17.776977], [1.755086, 6.010243, 15.977815], [1.273391, 4.063496, 14.178653], [2.236781, 0.726214, 17.776977], [2.718476, 2.672961, 15.977815], [2.236781, 0.726214, 14.178653], [-3.061865, 8.235098, 17.776977], [-2.58017, 10.181845, 15.977815], [-3.061865, 8.235098, 14.178653], [-2.098475, 4.897816, 17.776977], [-1.61678, 6.844563, 15.977815], [-2.098475, 4.897816, 14.178653], [11.388987, 1.560535, 17.776977], [-0.65339, 3.507282, 15.977815], [11.388987, 1.560535, 14.178653], [6.090342, 9.069418, 17.776977], [0.31, 0.17, 15.977815], [6.090342, 9.069418, 14.178653]]}, "relaxed": {"symbols": ["Te", "Mo", "Te", "Te", "W", "Te", "Te", "W", "Te", "Te", "W", "Te", "Te", "Mo", "Te", "Te", "W", "Te", "Te", "W", "Te", "Te", "W", "Te", "Te", "Mo", "Te", "Te", "W", "Te", "Te", "W", "Te", "Te", "W", "Te", "Te", "W", "Te", "Te", "W", "Te", "Te", "W", "Te", "Te", "W", "Te", "Te", "W", "Te", "Te", "W", "Te", "Te", "W", "Te", "Te", "W", "Te", "Te", "W", "Te", "Te", "W", "Te", "Te", "W", "Te", "Te", "W", "Te", "Te", "W", "Te"], "cell": [[12.524072, 0.0, 0.0], [-6.262035, 10.846165, 0.0], [0.0, 0.0, 25.114845]], "positions": [[2.087824, 7.230506, 7.000781], [0.000538, 7.231221, 8.772564], [2.08659, 7.231237, 10.550995], [5.218429, 9.03854, 7.00038], [3.132644, 9.033398, 8.773772], [5.213024, 9.038092, 10.545594], [2.087608, 3.615609, 7.004588], [6.255234, 7.229949, 8.774908], [2.091609, 3.61328, 10.542217], [5.218069, 5.423243, 7.000966], [3.13472, 5.428346, 8.775433], [5.217407, 5.4225, 10.552278], [2.087186, -2e-05, 7.000281], [-0.000495, -0.000728, 8.771819], [2.087019, -0.004927, 10.544058], [5.218384, 1.807408, 7.000816], [3.135099, 1.801429, 8.773909], [5.219898, 1.805068, 10.550714], [8.349464, 7.230382, 7.004911], [-0.00644, 10.846013, 8.774697], [8.348389, 7.230016, 10.546508], [-1.043648, 9.038857, 7.000809], [-3.12766, 9.042365, 8.773756], [-1.043504, 9.037447, 10.551499], [8.349714, 3.61564, 7.000759], [6.262061, 3.615617, 8.774412], [8.350929, 3.619664, 10.549458], [-1.043966, 5.422796, 7.000639], [9.396596, 5.418658, 8.77519], [-1.040163, 5.425774, 10.5483], [2.087094, 10.846325, 7.00469], [-0.004933, 3.616384, 8.773252], [2.084304, 10.849, 10.54393], [11.480488, 1.807645, 7.0], [9.395244, 1.814302, 8.773623], [11.481211, 1.809908, 10.540408], [7.053409, 5.732022, 18.114146], [7.536638, 7.677727, 16.287916], [7.054053, 5.731248, 14.456266], [8.016769, 2.394894, 18.113821], [8.497524, 4.340792, 16.287231], [8.015727, 2.391695, 14.459373], [2.718749, 9.903485, 18.113928], [9.461281, 1.003229, 16.289264], [2.721547, 9.900091, 14.460397], [3.681721, 6.566472, 18.113986], [4.165145, 8.511712, 16.287745], [3.683499, 6.566133, 14.456506], [4.645341, 3.22928, 18.113714], [5.127309, 5.176618, 16.287187], [4.644224, 3.231947, 14.457451], [-0.653446, 10.738361, 18.113557], [6.089623, 1.838738, 16.286616], [-0.652744, 10.739528, 14.456421], [0.30982, 7.400723, 18.113377], [0.791517, 9.347409, 16.286157], [0.308858, 7.400217, 14.456253], [1.273258, 4.063902, 18.114375], [1.7553, 6.011147, 16.286982], [1.269627, 4.06581, 14.462695], [2.236901, 0.725942, 18.114227], [2.718198, 2.67538, 16.288985], [2.237758, 0.730955, 14.464589], [-3.06161, 8.23488, 18.113741], [-2.579132, 10.182293, 16.287234], [-3.060876, 8.236804, 14.457554], [-2.098687, 4.897803, 18.113981], [-1.617216, 6.844556, 16.285981], [-2.102654, 4.895471, 14.460087], [11.388643, 1.560365, 18.114845], [-0.654937, 3.507685, 16.289533], [11.387989, 1.558592, 14.468548], [6.090446, 9.069505, 18.114291], [0.310692, 0.169962, 16.290133], [6.095255, 9.069195, 14.463036]]}}, "notes_on_the_results": {"known_limit": "The telluride alloy of Mo and W is in its prismatic form. Grown crystals with over about 8% of W are distorted semimetals instead (Rhodes et al., arXiv:1610.02480).", "warnings": ["One barrier is too near zero for this method to settle the type of alignment."]}, "run_times": ["r²SCAN+rVV10 relaxation of a free sheet in VASP, on 5×5 k-points (12 atoms): 1,601 s on 16 vCPUs (AMD EPYC).", "r²SCAN and HSE06 bands of a free sheet in VASP, on 6×6 k-points (12 atoms): 385 s on 60 vCPUs (Intel Xeon).", "r²SCAN bands of a free sheet with spin–orbit coupling in VASP, on 6×6 k-points (12 atoms): 180 s on 60 vCPUs (Intel Xeon).", "r²SCAN+rVV10 relaxation of a free sheet in VASP, on 9×9 k-points (3 atoms): 290 s on 16 vCPUs (Intel Xeon).", "r²SCAN and HSE06 bands of a free sheet in VASP, on 18×18 k-points (3 atoms): 364 s on 16 vCPUs (AMD EPYC).", "r²SCAN bands of a free sheet with spin–orbit coupling in VASP, on 36×36 k-points (3 atoms): 452 s on 16 vCPUs (AMD EPYC).", "r²SCAN+rVV10 search for the stack's spacing in VASP, on 2×2 k-points (75 atoms): 5,987 s on 60 vCPUs (AMD EPYC).", "r²SCAN+rVV10 relaxation of the stack in VASP, on 2×2 k-points (75 atoms): 2,784 s on 60 vCPUs (AMD EPYC).", "r²SCAN+rVV10 energy and dipole of the stack in VASP, on 2×2 k-points (75 atoms): 1,121 s on 60 vCPUs (AMD EPYC).", "r²SCAN+rVV10 energy and dipole of the stack's lower sheet in VASP, on 2×2 k-points (36 atoms): 366 s on 60 vCPUs (AMD EPYC).", "r²SCAN+rVV10 energy and dipole of the stack's upper sheet in VASP, on 2×2 k-points (39 atoms): 858 s on 60 vCPUs (AMD EPYC)."]}